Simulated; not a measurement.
{"formula": "Li4MnPdO6", "space_group": "C2", "property": "electric field gradients and quadrupole couplings", "method": {"name": "r²SCAN+U (U = 1.7 eV on Mn)", "program": "dft", "known_error": "In our tests on 74 crystals, none a known magnet or with a U, 83 quadrupole couplings lay typically 10% from the measured ones, but small ones can be far off, and in four salts with nearly degenerate d orbitals Fe's Mössbauer splittings were mostly 1.6 to 3 times too large."}, "notes": ["The gradients are for atoms at rest. Vzz is the tensor's principal value of largest size. A coupling is the size of eQVzz/h, for the isotope's tabulated quadrupole moment Q (Stone, IAEA, INDC(NDS)-0833, 2021). A site's number counts its element's sites in the structure's order.", "The gradients are those of the magnetic state, whose order, uneven filling of the orbitals or slight distortion can give a site a gradient or an asymmetry that the structure's symmetry forbids. Where it makes a site's atoms differ, the largest is given. An NQR line leaves out the hyperfine field of that order, which would split it.", "The remaining notes are on the crystal's structure and ground state.", "In our tests on oxides, the gap in r²SCAN with a U missed measured ones by 0.5 eV on average, and was about as often too wide as too narrow.", "r²SCAN+U can choose the wrong magnetic order, or give one to a crystal that really has none."], "caution": "Some of these results are doubtful; see the notes after them.", "values": {"sites": {"Li1": {"Vzz_1e21_V_per_m2": 0.094, "asymmetry": 0.2, "isotope": "7Li", "quadrupole_coupling_size_MHz": 0.091, "highest_NQR_line_MHz": 0.046}, "Li2": {"Vzz_1e21_V_per_m2": 0.052, "asymmetry": 0.97, "isotope": "7Li", "quadrupole_coupling_size_MHz": 0.05, "highest_NQR_line_MHz": 0.029}, "Li3": {"Vzz_1e21_V_per_m2": -0.142, "asymmetry": 0.04, "isotope": "7Li", "quadrupole_coupling_size_MHz": 0.137, "highest_NQR_line_MHz": 0.069}, "Li4": {"Vzz_1e21_V_per_m2": 0.015, "asymmetry": 0.79, "isotope": "7Li", "quadrupole_coupling_size_MHz": 0.015, "highest_NQR_line_MHz": 0.008}, "Mn": {"Vzz_1e21_V_per_m2": -0.53, "asymmetry": 0.9, "Vzz_axis": "at 20° to its shortest bond (to O)", "isotope": "55Mn", "quadrupole_coupling_size_MHz": 4.26, "highest_NQR_line_MHz": 1.15}, "Pd": {"Vzz_1e21_V_per_m2": null}, "O1": {"Vzz_1e21_V_per_m2": -9.9, "asymmetry": 0.79, "isotope": "17O", "quadrupole_coupling_size_MHz": 6.13, "highest_NQR_line_MHz": 1.68}, "O2": {"Vzz_1e21_V_per_m2": -10.2, "asymmetry": 0.84, "isotope": "17O", "quadrupole_coupling_size_MHz": 6.32, "highest_NQR_line_MHz": 1.71}, "O3": {"Vzz_1e21_V_per_m2": -10.2, "asymmetry": 0.79, "isotope": "17O", "quadrupole_coupling_size_MHz": 6.3, "highest_NQR_line_MHz": 1.72}}}, "structure": {"cell": {"a": 5.013, "b": 8.674, "c": 5.043, "beta": 109.51}, "sites": [["Li", "2a", 0, 0, 0], ["Li", "2a", 0, 0.3245, 0], ["Li", "2a", 0, 0.6616, 0], ["Li", "2b", 0, 0.1622, 0.5], ["Mn", "2b", 0, 0.4953, 0.5], ["Pd", "2b", 0, 0.8289, 0.5], ["O", "4c", 0.2257, 0.6552, 0.7318], ["O", "4c", 0.2373, 0.4899, 0.2724], ["O", "4c", 0.2422, 0.3417, 0.7297]], "relaxed_in": "r²SCAN+U (U = 1.7 eV on Mn)", "starting_structure": "a calculated one from the Open Quantum Materials Database"}, "ground_state": {"method": "r²SCAN+U", "program": "dft", "energy_above_hull_meV_per_atom": 5, "magnetic_order": "ferromagnetic", "kind_of_order_is_decided_in_this_method": false}, "notes_on_the_results": {"notes": ["In 10²¹ V/m², Vzz comes out as +0.22 (asymmetry 0.15) at Pd. That isn't given as a value, since it's what is left of large parts that cancel, on which our codes have disagreed.", "By Löwdin's projections, Mn's d orbitals hold 4.99 electrons, and dxy + dx²−y² − (dxz + dyz)/2 − dz² is −0.01, with z along the axis of Vzz. These counts move charge from anions to cations, so they compare only between sites with like neighbours, and to about 0.03 electron. A positive imbalance makes Vzz more positive, but uneven p orbitals, which aren't counted, often outweigh it.", "Where the asymmetry is near 1, Vzz's sign and axis say little.", "The remaining notes are on the crystal's structure and ground state.", "The magnetic order is undecided, since the lowest states are too close to rank with confidence.", "The gap depends on the order: in r²SCAN+U and on the same k-points, another state, with opposed spins and no net moment, has a gap that is 0.11 eV wider."]}, "run_times": {"this_property": ["r²SCAN+U single point with electric field gradients (12 atoms, 8×8×8 k-mesh, spin-polarised): 46 s on 16 vCPUs (Intel Xeon).", "r²SCAN+U single point (12 atoms, 8×8×8 k-mesh, spin-polarised): 24 s on 16 vCPUs (AMD EPYC).", "Together these used 19 vCPU-minutes."]}}